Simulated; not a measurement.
{"material": "amorphous SiO₂/largely crystalline HfO₂ with an oxide layer of 75% P and 25% Po", "family": "dipole layers between amorphous silica and largely crystalline hafnia", "design": {"dopant": "P", "codopant": "Po", "share": 25}, "added_cations_1e14_per_cm2": {"P": 5.44, "Po": 1.81}, "method": "Learned potentials made this structure. NEP89 quenched the two films, and PET-MAD relaxed them, and then, with every mass set to 25 u, melted the middle of the stack at 5000 K, held it at 3200 K for 4.5 ps, cooled it to 1400 K in 9 ps and then to 100 K, and relaxed it. r²SCAN at 500 eV (PAW, Γ point, dipole correction) then relaxed it for up to 12 steps, towards 0.12 eV/Å. Atoms tagged 0 stayed where the potentials put them, and those tagged 2 moved as one body. The undoped stacks' and crystalline oxides' values were calculated beforehand in the DFT code, with the same PAW files. A threshold shift is the vacuum step of a blank, which is the same stack with a layer of HfO₂, less this stack's. In trials with P alone, no chain of bonds joined the silica to the hafnia in 3 of 16 cells. The shift of such a cell is that of two separate faces with the oxide between them, and not of a bonded gate stack.", "check_against_measurements": "This method missed its check: for six elements, differences between mean shifts were 0.32 V off, where 0.25 was allowed and predicting no change gives 0.44. That supports a large change's direction, and not its size. The other quantities are unchecked. No measured shift was compared for P. No measured shift was compared for Po.", "limits": "There is no silicon channel, gate metal or fixed charge, and the layer was put at the interface by hand. The potentials have no explicit long-range electrostatics. PET-MAD's energies favour large dipoles more than r²SCAN's do, so it probably exaggerates differences between layers. The slab's free faces can set its gap. The melt's height is fixed by an assumed volume for each oxide, which the added thickness mostly repeats.", "note": "This is one small glass. Its step scatters from glass to glass by 0.6 to 1.2 V, depending on the layer, so only the mean of many is a prediction. A state's shares are as the DFT code divides it among the atoms, and another division would give other shares.", "zero_of_the_shifts": "The blank only adds HfO₂ to HfO₂, which should shift nothing, yet its vacuum step lies 0.26 ± 0.05 V from that of the stack with no layer, for an unknown cause. So the zero of these shifts is unsure by about that much, and those from the blank were mostly more negative than the measured ones.", "threshold_shift_of_all_cells_V": {"mean": -1.216, "standard_error": 0.086, "cells": 121, "mean_from_the_stack_with_no_layer": -0.967}, "r2SCAN": {"vacuum_step_hafnia_less_silica_eV": -1.088, "slab_gap_eV": 3.44, "highest_filled_state_shares": {"Si": 0.0, "O": 0.95, "Hf": 0.05, "P": 0.0, "Po": 0.0}, "lowest_empty_state_shares": {"Si": 0.0, "O": 0.5, "Hf": 0.05, "P": 0.02, "Po": 0.43}, "threshold_shift_V": -0.829, "largest_force_left_eV_per_angstrom": 0.097, "dopants": {"P": {"effective_coordination_number": 3.9, "oxygen_bond_angstrom": 1.538, "share_of_its_oxygens_on_Si": 0.17, "share_of_its_oxygens_on_Hf": 0.57}, "Po": {"effective_coordination_number": 3.58, "oxygen_bond_angstrom": 2.082, "share_of_its_oxygens_on_Si": 0.0, "share_of_its_oxygens_on_Hf": 0.5}}, "Si_O_Si_bridges": 46, "oxygens_on_one_Si": 4, "O_O_bonds": 0}, "structure_from_the_learned_potentials": {"cell_angstrom": [10.5, 10.5, 30.0], "elements": "Si Si O O Si O Si O O O O O Si O O O Si O O O O Si O O Si O O O O O Si O O O O O O Si O O Si O O O Si O O O O O O Si O Si O O O Si O Si Si O Si Si Si Si Si O Si O Si O O O O Hf O Hf O O Hf O O Hf Hf Hf O Hf Hf O Hf O O O O O O O O Hf Hf O O O Hf Hf O Hf O O O O O Hf O O Hf Hf O O O Hf O O O O O Hf O O O Hf Hf O O O O Hf Hf Hf O O O O O O O O P O P O O O O O O O P P O O O O O Po P Po O P O", "tags": "111011001010100101001111001110011000111011100111001000000111101000000110222122221111121121111222212122212212221121122211112111211122212211212121111111111111111111111111111", "positions_angstrom": [[9.639, 8.165, 11.286], [9.339, 3.812, 11.367], [9.633, 7.222, 9.993], [8.092, 8.083, 7.666], [0.149, 2.621, 8.989], [8.3, 7.937, 12.132], [3.524, 4.917, 7.691], [3.116, 3.634, 6.747], [1.781, 9.667, 9.902], [4.098, 6.416, 5.2], [3.956, 3.29, 11.204], [0.769, 2.7, 5.77], [0.617, 9.474, 13.243], [2.774, 8.664, 6.17], [2.64, 6.227, 7.332], [7.65, 1.481, 9.631], [5.498, 5.743, 5.832], [10.314, 3.778, 10.075], [1.29, 6.825, 5.244], [4.812, 10.078, 5.764], [4.236, 8.482, 10.162], [4.413, 4.695, 10.515], [0.344, 8.101, 12.385], [3.809, 0.568, 10.736], [6.309, 0.128, 5.958], [5.06, 5.32, 7.338], [5.773, 8.374, 12.322], [4.36, 6.081, 11.376], [3.387, 4.746, 9.266], [6.863, 2.955, 7.401], [2.055, 2.389, 6.727], [5.151, 2.024, 9.131], [8.091, 0.916, 15.302], [10.346, 6.828, 7.585], [1.585, 2.335, 8.285], [8.13, 5.674, 8.679], [1.539, 9.123, 14.556], [7.493, 1.396, 11.265], [6.0, 1.882, 11.636], [6.619, 6.899, 5.776], [0.605, 10.486, 10.644], [0.082, 1.306, 9.912], [6.498, 6.988, 10.282], [3.594, 10.123, 8.199], [2.75, 7.057, 5.939], [8.216, 4.961, 11.194], [5.96, 4.505, 9.996], [7.52, 10.415, 11.895], [6.418, 1.572, 5.199], [9.166, 7.465, 5.344], [8.643, 2.412, 11.806], [3.431, 10.082, 6.592], [10.021, 4.987, 5.833], [7.791, 7.989, 6.058], [2.642, 0.963, 6.229], [6.151, 4.342, 5.224], [6.517, 0.387, 7.543], [5.144, 7.505, 11.091], [9.738, 9.632, 10.625], [3.391, 9.811, 9.772], [4.688, 1.924, 10.694], [9.66, 3.036, 7.754], [7.209, 5.539, 10.027], [9.029, 7.041, 8.505], [10.364, 6.546, 5.974], [6.956, 3.012, 5.768], [6.589, 1.735, 8.428], [8.534, 3.008, 5.372], [9.867, 3.431, 6.179], [1.087, 0.139, 12.207], [7.213, 9.011, 12.636], [7.341, 9.453, 5.505], [5.964, 7.391, 24.795], [8.357, 9.14, 22.788], [3.157, 0.39, 24.743], [3.184, 2.141, 20.626], [5.636, 2.141, 22.984], [9.774, 0.387, 23.273], [5.964, 0.391, 24.796], [3.107, 9.142, 22.786], [7.177, 4.971, 17.658], [6.76, 1.367, 19.664], [9.676, 3.827, 21.155], [0.295, 3.73, 19.255], [8.905, 5.748, 20.673], [7.108, 9.14, 24.373], [8.741, 5.005, 18.78], [8.329, 2.222, 20.654], [4.522, 7.391, 23.269], [4.068, 1.966, 15.445], [3.557, 9.194, 20.512], [3.835, 4.83, 16.298], [9.94, 6.52, 16.666], [5.636, 5.64, 22.983], [3.106, 2.142, 22.786], [0.715, 0.387, 24.799], [3.106, 5.644, 22.786], [1.86, 0.038, 20.7], [8.405, 3.892, 24.747], [5.619, 5.361, 20.582], [1.86, 5.638, 24.374], [5.964, 3.892, 24.797], [0.385, 9.139, 22.986], [4.35, 0.46, 21.173], [7.109, 5.64, 24.374], [1.86, 2.138, 24.373], [5.742, 0.641, 17.501], [7.109, 2.14, 24.374], [0.714, 3.889, 24.801], [3.155, 3.89, 24.742], [1.788, 7.832, 17.423], [4.247, 7.099, 21.113], [8.356, 2.142, 22.789], [4.043, 0.302, 16.506], [1.832, 7.977, 20.426], [3.156, 7.391, 24.745], [9.772, 7.388, 23.274], [4.523, 3.892, 23.269], [7.148, 6.854, 20.364], [5.474, 5.345, 18.671], [7.046, 7.023, 17.433], [2.224, 5.947, 20.676], [0.384, 5.638, 22.987], [2.861, 5.666, 18.86], [0.565, 10.142, 18.437], [9.758, 7.535, 21.251], [0.384, 2.139, 22.988], [7.037, 8.201, 18.937], [4.376, 3.857, 21.171], [7.184, 4.128, 20.741], [0.716, 7.388, 24.798], [1.861, 9.137, 24.372], [9.772, 3.888, 23.274], [8.509, 4.557, 16.093], [8.406, 7.391, 24.748], [8.406, 0.389, 24.746], [9.524, 0.424, 21.136], [0.161, 9.343, 20.548], [4.524, 0.392, 23.27], [10.361, 8.333, 17.354], [5.635, 9.141, 22.983], [9.467, 2.314, 19.097], [8.356, 5.643, 22.788], [0.368, 4.235, 17.155], [0.359, 5.705, 19.89], [0.192, 2.569, 14.571], [5.198, 8.806, 19.246], [9.198, 9.239, 16.055], [5.898, 1.843, 18.483], [1.745, 1.929, 18.869], [1.787, 0.538, 18.194], [3.14, 10.286, 18.465], [3.25, 8.369, 12.925], [2.947, 7.04, 15.092], [9.718, 10.076, 13.824], [7.432, 9.208, 14.252], [1.986, 0.796, 16.675], [3.935, 9.289, 15.274], [8.581, 10.102, 14.916], [2.98, 8.39, 14.365], [6.56, 3.0, 17.747], [2.091, 4.024, 13.87], [9.179, 8.586, 18.958], [1.867, 3.747, 20.58], [10.415, 4.22, 12.556], [2.599, 3.306, 15.848], [0.525, 3.842, 13.91], [3.529, 6.739, 17.238], [0.085, 5.103, 14.812], [9.927, 5.063, 16.25], [4.474, 2.221, 18.952]]}, "structure_after_r2SCAN": {"cell_angstrom": [10.5, 10.5, 30.0], "elements": "Si Si O O Si O Si O O O O O Si O O O Si O O O O Si O O Si O O O O O Si O O O O O O Si O O Si O O O Si O O O O O O Si O Si O O O Si O Si Si O Si Si Si Si Si O Si O Si O O O O Hf O Hf O O Hf O O Hf Hf Hf O Hf Hf O Hf O O O O O O O O Hf Hf O O O Hf Hf O Hf O O O O O Hf O O Hf Hf O O O Hf O O O O O Hf O O O Hf Hf O O O O Hf Hf Hf O O O O O O O O P O P O O O O O O O P P O O O O O Po P Po O P O", "tags": "111011001010100101001111001110011000111011100111001000000111101000000110222122221111121121111222212122212212221121122211112111211122212211212121111111111111111111111111111", "positions_angstrom": [[9.568, 8.174, 11.289], [9.264, 3.804, 11.377], [9.615, 7.209, 10.009], [8.092, 8.083, 7.666], [0.143, 2.626, 8.987], [8.214, 7.933, 12.109], [3.524, 4.917, 7.691], [3.116, 3.634, 6.747], [1.738, 9.68, 9.92], [4.098, 6.416, 5.2], [3.915, 3.266, 11.186], [0.769, 2.7, 5.77], [0.42, 9.615, 13.259], [2.774, 8.664, 6.17], [2.64, 6.227, 7.332], [7.646, 1.51, 9.63], [5.498, 5.743, 5.832], [10.317, 3.734, 10.143], [1.29, 6.825, 5.244], [4.812, 10.078, 5.764], [4.137, 8.438, 10.138], [4.369, 4.669, 10.499], [0.231, 8.2, 12.44], [3.796, 0.543, 10.73], [6.309, 0.128, 5.958], [5.06, 5.32, 7.338], [5.684, 8.344, 12.248], [4.324, 6.053, 11.362], [3.341, 4.737, 9.258], [6.863, 2.955, 7.401], [2.055, 2.389, 6.727], [5.14, 2.007, 9.122], [7.756, 1.072, 15.078], [10.346, 6.828, 7.585], [1.585, 2.335, 8.285], [8.13, 5.674, 8.679], [1.32, 9.376, 14.585], [7.452, 1.394, 11.254], [5.969, 1.896, 11.628], [6.619, 6.899, 5.776], [0.524, 10.49, 10.61], [0.002, 1.266, 9.816], [6.438, 6.975, 10.203], [3.594, 10.123, 8.199], [2.75, 7.057, 5.939], [8.13, 4.927, 11.151], [5.904, 4.491, 9.949], [7.439, 10.387, 11.811], [6.418, 1.572, 5.199], [9.166, 7.465, 5.344], [8.61, 2.386, 11.821], [3.431, 10.082, 6.592], [10.021, 4.987, 5.833], [7.791, 7.989, 6.058], [2.642, 0.963, 6.229], [6.151, 4.342, 5.224], [6.517, 0.387, 7.543], [5.091, 7.469, 11.022], [9.669, 9.618, 10.583], [3.346, 9.804, 9.762], [4.663, 1.907, 10.68], [9.66, 3.036, 7.754], [7.152, 5.523, 9.976], [9.029, 7.041, 8.505], [10.364, 6.546, 5.974], [6.956, 3.012, 5.768], [6.589, 1.735, 8.428], [8.534, 3.008, 5.372], [9.867, 3.431, 6.179], [0.922, 0.228, 12.183], [7.103, 9.005, 12.578], [7.341, 9.453, 5.505], [4.933, 7.681, 25.008], [7.325, 9.43, 23.001], [2.125, 0.68, 24.956], [2.149, 2.411, 20.84], [4.604, 2.431, 23.197], [8.742, 0.677, 23.486], [4.932, 0.681, 25.008], [2.076, 9.432, 22.999], [6.236, 5.222, 17.81], [5.717, 1.719, 19.972], [8.663, 4.121, 21.352], [-0.739, 4.014, 19.429], [7.884, 6.041, 20.872], [6.077, 9.43, 24.586], [7.769, 5.263, 18.96], [7.345, 2.51, 20.886], [3.491, 7.681, 23.481], [3.204, 2.186, 15.811], [2.554, 9.458, 20.741], [2.956, 5.036, 16.766], [9.005, 6.729, 16.684], [4.604, 5.93, 23.196], [2.075, 2.432, 22.999], [-0.317, 0.678, 25.012], [2.075, 5.934, 22.999], [0.845, 0.325, 20.917], [7.373, 4.182, 24.96], [4.591, 5.656, 20.78], [0.829, 5.928, 24.586], [4.932, 4.182, 25.01], [-0.646, 9.429, 23.198], [3.33, 0.737, 21.371], [6.078, 5.93, 24.586], [0.828, 2.428, 24.586], [4.86, 0.891, 17.804], [6.078, 2.43, 24.587], [-0.317, 4.179, 25.014], [2.124, 4.181, 24.954], [0.913, 7.942, 17.605], [3.247, 7.416, 21.351], [7.325, 2.432, 23.002], [3.167, 0.491, 16.837], [0.812, 8.255, 20.654], [2.125, 7.681, 24.957], [8.741, 7.678, 23.486], [3.492, 4.182, 23.482], [6.151, 7.147, 20.53], [4.551, 5.649, 18.854], [6.088, 7.276, 17.577], [1.183, 6.228, 20.938], [-0.647, 5.929, 23.2], [1.997, 5.961, 19.219], [-0.377, 10.317, 18.655], [8.74, 7.817, 21.456], [-0.648, 2.429, 23.201], [6.064, 8.459, 19.078], [3.352, 4.137, 21.366], [6.174, 4.46, 20.951], [-0.315, 7.678, 25.011], [0.83, 9.427, 24.585], [8.741, 4.178, 23.487], [7.553, 4.758, 16.246], [7.374, 7.681, 24.961], [7.374, 0.679, 24.959], [8.501, 0.705, 21.336], [-0.86, 9.619, 20.756], [3.492, 0.682, 23.483], [9.513, 8.449, 17.577], [4.603, 9.432, 23.196], [8.455, 2.583, 19.303], [7.325, 5.933, 23.001], [-0.587, 4.47, 17.285], [-0.644, 5.995, 20.058], [-0.239, 2.724, 14.754], [4.18, 8.976, 19.384], [8.848, 9.497, 16.085], [4.911, 2.138, 18.742], [0.751, 2.154, 19.029], [0.827, 0.736, 18.418], [2.178, 10.497, 18.749], [3.28, 8.508, 13.291], [2.452, 7.241, 15.372], [9.503, 10.188, 13.811], [7.256, 9.245, 14.189], [1.082, 0.94, 16.905], [3.497, 9.449, 15.708], [8.307, 10.25, 14.838], [2.709, 8.552, 14.634], [5.586, 3.273, 17.989], [1.454, 4.471, 14.412], [8.195, 8.804, 19.098], [0.823, 3.997, 20.759], [10.177, 4.306, 12.659], [1.766, 3.508, 16.282], [-0.025, 4.052, 14.138], [2.755, 6.951, 17.589], [-0.912, 5.182, 14.866], [8.979, 5.253, 16.333], [3.448, 2.48, 19.106]]}, "run_times": ["melt and quench of 2 cells with the learned potential PET-MAD, 64 runs (171 atoms): 2,550 to 6,141 s each on 4 vCPUs (AMD EPYC, Intel Xeon).", "r²SCAN relaxation, 126 runs (171 atoms): 370 to 3,231 s each on 16 vCPUs (AMD EPYC, Intel Xeon).", "HSE06 single point, 4 runs (171 atoms): 713 to 1,000 s each on 16 vCPUs (AMD EPYC)."]}